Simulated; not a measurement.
{"formula": "BaSiO3", "space_group": "P2_1/c", "property": "electric field gradients and quadrupole couplings", "method": {"name": "r²SCAN", "program": "dft", "known_error": "In our tests on 74 crystals, 83 quadrupole couplings of various elements lay typically 10% from the measured ones, and within 25% four times in five, though small ones can be far off."}, "notes": ["The gradients are for atoms at rest. Vzz is the tensor's principal value of largest size. A coupling is the size of eQVzz/h, for the isotope's tabulated quadrupole moment Q (Stone, IAEA, INDC(NDS)-0833, 2021). A site's number counts its element's sites in the structure's order.", "The remaining notes are on the crystal's structure and ground state.", "The gap in r²SCAN is typically 20 to 30% too narrow, by our tests."], "caution": "Some of these results are doubtful; see the notes after them.", "values": {"sites": {"Ba1": {"Vzz_1e21_V_per_m2": -7.73, "asymmetry": 0.28, "isotope": "137Ba", "quadrupole_coupling_size_MHz": 44.1, "highest_NQR_line_MHz": 22.4}, "Ba2": {"Vzz_1e21_V_per_m2": -13.9, "asymmetry": 0.48, "isotope": "137Ba", "quadrupole_coupling_size_MHz": 79.5, "highest_NQR_line_MHz": 41.3}, "Si1": {"Vzz_1e21_V_per_m2": -4.09, "asymmetry": 0.94}, "Si2": {"Vzz_1e21_V_per_m2": -3.75, "asymmetry": 0.91}, "O1": {"Vzz_1e21_V_per_m2": 4.33, "asymmetry": 0.31, "Vzz_axis": "towards a neighbouring Si", "isotope": "17O", "quadrupole_coupling_size_MHz": 2.68, "highest_NQR_line_MHz": 0.789}, "O2": {"Vzz_1e21_V_per_m2": 4.19, "asymmetry": 0.34, "Vzz_axis": "towards a neighbouring Si", "isotope": "17O", "quadrupole_coupling_size_MHz": 2.6, "highest_NQR_line_MHz": 0.762}, "O3": {"Vzz_1e21_V_per_m2": 7.38, "asymmetry": 0.15, "Vzz_axis": "at 21° to its shortest bond (to Si)", "isotope": "17O", "quadrupole_coupling_size_MHz": 4.57, "highest_NQR_line_MHz": 1.36}, "O4": {"Vzz_1e21_V_per_m2": 7.47, "asymmetry": 0.4, "Vzz_axis": "at 24° to its shortest bond (to Si)", "isotope": "17O", "quadrupole_coupling_size_MHz": 4.63, "highest_NQR_line_MHz": 1.35}, "O5": {"Vzz_1e21_V_per_m2": 3.56, "asymmetry": 0.28, "Vzz_axis": "towards a neighbouring Si", "isotope": "17O", "quadrupole_coupling_size_MHz": 2.2, "highest_NQR_line_MHz": 0.651}, "O6": {"Vzz_1e21_V_per_m2": 3.96, "asymmetry": 0.12, "Vzz_axis": "towards a neighbouring Si", "isotope": "17O", "quadrupole_coupling_size_MHz": 2.45, "highest_NQR_line_MHz": 0.734}}}, "structure": {"cell": {"a": 7.821, "b": 6.308, "c": 14.231, "beta": 118.38}, "sites": [["Ba", "4e", 0.2111, 0.0994, 0.1246], ["Ba", "4e", 0.2569, 0.5949, 0.334], ["Si", "4e", 0.1704, 0.0877, 0.4095], ["Si", "4e", 0.4523, 0.6478, 0.1123], ["O", "4e", 0.0265, 0.6085, 0.8566], ["O", "4e", 0.0676, 0.1868, 0.8984], ["O", "4e", 0.3125, 0.0917, 0.3496], ["O", "4e", 0.327, 0.057, 0.5387], ["O", "4e", 0.3971, 0.6365, 0.5457], ["O", "4e", 0.4356, 0.6637, 0.2197]], "relaxed_in": "r²SCAN", "starting_structure": "a calculated one from the Materials Project"}, "ground_state": {"method": "r²SCAN", "program": "dft", "energy_above_hull_meV_per_atom": 25, "magnetic_order": "none"}, "notes_on_the_results": {"notes": ["By Löwdin's projections, O1's p orbital along the axis of Vzz holds 1.63 electrons, and the two across it 1.74 each on average; O3's p orbital along the axis of Vzz holds 1.59 electrons, and the two across it 1.78 each on average; O4's p orbital along the axis of Vzz holds 1.59 electrons, and the two across it 1.79 each on average. These counts move charge from anions to cations, so they compare only between sites with like neighbours, and to about 0.03 electron. In our tests an imbalance of under 0.2 electron followed the gradient poorly.", "Where the asymmetry is near 1, Vzz's sign and axis say little.", "The remaining notes are on the crystal's structure and ground state.", "The crystal lies 25 meV per atom above another structure of this formula, one from the Materials Project in space group C2/c.", "Another structure of this formula, one from the Materials Project in space group P2_12_12_1, lies 10 meV per atom below the crystal."]}, "run_times": {"this_property": ["r²SCAN single point with electric field gradients (40 atoms, 60 k-points): 17 s on 16 vCPUs (AMD EPYC).", "r²SCAN single point (40 atoms, 60 k-points): 28 s on 16 vCPUs (AMD EPYC).", "Together these used 12 vCPU-minutes."]}}